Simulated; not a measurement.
{"formula": "AuF2", "space_group": "Cmce", "property": "one free layer's structure and bands, and the energy to peel it off the crystal", "method": {"name": "r²SCAN+rVV10, with HSE06 for the gap that is marked so", "program": "dft", "known_error": "Layers with moments or a Hubbard U are all but untested against measurement, and in our tests of r²SCAN+rVV10 on others its exfoliation energies lay within the wide scatter of measurements for three crystals and 35% under the one measurement for a fourth, the gaps of 11 monolayers were on average a fifth narrower than tunnelling spectra give on a substrate (which itself narrows them), and the ionisation energies of three dichalcogenides were within 0.15 eV of the usual values on a substrate, so that with the narrow gaps their affinities came out 0.4 to 0.6 eV too large, while wide-gap BN's ionisation energy was 1.5 eV too small. Those tests were all without HSE06."}, "notes": ["Energies are for each Å² that the layer has in the crystal.", "X lies along the layer's a, and Y along its b.", "The layer's other figures leave out spin–orbit coupling.", "The free layer keeps the order of spins that it has within the crystal, and no other was tried.", "The shortest contact between the crystal's layers is F–F.", "The layer was relaxed with about 14 Å of vacuum between its images, keeping its symmetry, and wasn't tested for distortions or unstable vibrations.", "The space group and the ground state are the bulk crystal's, as are the sizes of the errors in the later notes, though their warnings about the method hold for the layer too.", "The remaining notes are on the crystal's structure and ground state.", "Without a U, the gap in r²SCAN+rVV10 of a compound with moments on an open d shell can be several times too narrow.", "With spin–orbit coupling a gap in r²SCAN+rVV10 is usually too narrow, so it needn't be nearer the real one than the gap without.", "r²SCAN+rVV10 can choose the wrong magnetic order, or give one to a crystal that really has none."], "caution": "Some of these results are doubtful; see the notes after them.", "values": {"exfoliation_energy_meV_per_Å2": null, "layer_band_gap_eV": null, "layer_spacing_in_the_crystal_Å": 2.96, "shortest_contact_between_layers_Å": 2.91}, "structure": {"free_layer": {"layer_group_in_its_standard_setting": "pman", "cell": {"a": 4.329, "b": 6.152, "gamma": 90.0}, "columns": ["element", "x", "y", "height_Å", "moment_within_its_sphere_μB"], "atoms": [["Au", 0.0, 0.0, 0.0, 0.45], ["Au", 0.5, 0.5, 0.0, -0.45], ["F", 0.75, 0.25, -0.901, 0.0], ["F", 0.75, 0.75, -0.901, 0.0], ["F", 0.25, 0.25, 0.901, 0.0], ["F", 0.25, 0.75, 0.901, 0.0]], "relaxed_in": "r²SCAN+rVV10"}, "bulk_crystal": {"cell": {"a": 5.908, "b": 5.921, "c": 5.088}, "sites": [["Au", "4a", 0, 0, 0], ["F", "8e", 0.25, 0.1308, 0.25]], "relaxed_in": "r²SCAN+rVV10", "starting_structure": "a calculated one from the Alexandria database"}}, "ground_state": {"method": "r²SCAN+rVV10", "program": "dft", "energy_above_hull_meV_per_atom": 71, "magnetic_order": "antiferromagnetic"}, "notes_on_the_results": {"notes": ["The state of the free layer is in doubt, since its cell was still changing at our limit on its steps. So the relaxed layer's figures are unreliable, and none is given as a value. Its structure is given as its runs left it.", "Where the edges lie is less sure than the gap, since other valleys may come close.", "In HSE06, by the DFT code, at the same positions and without spin–orbit coupling, the layer's gap is 2.41 eV. The crystal's gap in HSE06 is 2.22 eV.", "In the DFT code's r²SCAN+rVV10, the layer's gap is 0.58 eV with spin–orbit coupling and 0.90 eV without. The run with the coupling was started with the spins along the layer's normal.", "The remaining notes are on the crystal's structure and ground state.", "The crystal's relaxation began in space group P2_1/c with 6 atoms in the primitive cell, and ended within 0.03 Å of the higher symmetry of space group Cmce."]}, "run_times": {"this_property": ["r²SCAN+rVV10 single point, 6 runs (6 atoms, 468 k-points, spin-polarised): 10 to 12 s each on 16 vCPUs (AMD EPYC), summing to 65 s.", "r²SCAN+rVV10 single point, 2 runs (6 atoms, spin-polarised, cell with vacuum): 12 s (35 k-points) and 24 s (36 k-points) on 4 vCPUs (AMD EPYC).", "r²SCAN+rVV10 relaxation in a fixed cell, 11 runs (6 atoms, 36 k-points, spin-polarised, cell with vacuum, 4 steps): 9 to 18 s each on 16 vCPUs (AMD EPYC), summing to 2.1 min.", "r²SCAN+rVV10 single point with band energies, 6 runs (6 atoms, 35 k-points, spin-polarised, cell with vacuum): from 8 s (bands at 17 k-points) to 14 s (bands at 126 k-points) on 16 vCPUs (AMD EPYC), summing to 65 s.", "r²SCAN+rVV10 single point with band energies (6 atoms, 30 k-points, bands at 14 k-points, spin-polarised): 19 s on 4 vCPUs (AMD EPYC).", "HSE06 single point with band energies, 2 runs (6 atoms, spin-polarised): 14 s (72 k-points, bands at 3 k-points) and 24 s (18 k-points, bands at 6 k-points) on 16 vCPUs (AMD EPYC).", "r²SCAN+rVV10+SOC single point with band energies, 2 runs (6 atoms, 30 k-points): 13 s (bands at 14 k-points) and 15 s (with a search for the band edges over many further k-points) on 16 vCPUs (AMD EPYC).", "Together these used 90 vCPU-minutes."]}}